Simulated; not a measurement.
{"formula": "PbSO4", "space_group": "Pnma", "property": "the electronic and static permittivities, Born charges and optical vibrations at Γ", "method": {"name": "the dielectric response, starting from the crystal as relaxed in r²SCAN+D4", "program": "our DFT code", "run_in": "r²SCAN+D4", "as_run": ["Our DFT code calculated the response to a field by perturbation theory in r²SCAN, and the vibrations at Γ from displacements in r²SCAN+D4, for the relaxed crystal."], "by_quantity": ["birefringence: r²SCAN, of the electrons alone, at long wavelengths; in size", "electronic permittivity: r²SCAN", "refractive index: r²SCAN, of the electrons alone, at long wavelengths"], "in_general": "Perturbation theory gives the electronic permittivity and, except in most magnets, the Born charges. Where it can't take the ground state's functional, another stands in. Harmonic vibrations give the ions' part. Against measurements, r²SCAN's electronic permittivity was typically 5% off (HSE06's 2%), at worst 31% high or 66% low, and the top frequency 3%. Across 120 crystals, r²SCAN's static permittivity was typically 4% off below 20, and 21% above. Our DFT code gives the electrons' response and force constants. A repeat uses VASP. Our own scripts take slopes where runs give only forces or Berry phases, impose symmetry and sum rules, find the modes, and apply Gonze and Lee's formulas."}, "notes": ["Our DFT code calculated the response to a field by perturbation theory in r²SCAN, and the vibrations at Γ from displacements in r²SCAN+D4, for the relaxed crystal."], "caution": "Some of these results are doubtful; see the notes after them.", "structure": {"cell": {"a": 8.437, "b": 5.388, "c": 6.946}, "sites": [["Pb", "4c", 0.1874, 0.25, 0.1669], ["S", "4c", 0.0651, 0.25, 0.6836], ["O", "4c", 0.197, 0.25, 0.5428], ["O", "4c", 0.4092, 0.25, 0.9086], ["O", "8d", 0.081, 0.0257, 0.8085]], "relaxed_in": "r²SCAN+D4", "starting_structure": "a measured one from the Crystallography Open Database"}, "values": {"electronic_permittivity": "3.55 (in r²SCAN)", "static_permittivity": null, "refractive_index": "1.885 (in r²SCAN)", "birefringence": "0.018 (in r²SCAN)", "lowest_optical_vibration_at_Γ_in_cm⁻¹": -14, "highest_vibration_at_Γ_without_the_longitudinal_shift_in_cm⁻¹": 1215, "highest_vibration_at_Γ_with_the_longitudinal_shift_in_cm⁻¹": 1228}, "notes_on_the_results": {"notes": ["Electronic permittivity ε∞, with the ions held: 3.59 along a, 3.53 along b and 3.53 along c, with a mean of 3.55. Well below the gap and above the vibrations, the mean gives a refractive index of 1.885, and the birefringence is 0.018.", "Born charges in e, as means over directions: Pb +3.53 (principal values +3.23, +3.40 and +3.95), S +3.85, O1 −1.80 (principal values −2.75, −1.43 and −1.21), O2 −1.68 (principal values −2.89, −1.14 and −1.02), O3 −1.95 (principal values −2.70, −1.68 and −1.47).", "The static permittivity is too unsure to count as a result. It rests on a polar vibration so soft, at 31 cm⁻¹, that a small error in the forces would change it by more than a fifth. As calculated, the static permittivity would be 35.5 along a, 84.1 along b and 27.9 along c, with a mean of 49.2.", "Optical vibrations at Γ, without the longitudinal shift, run from 14i to 1215 cm⁻¹, and number 69. The lowest one's kinetic energy is 82% Pb and 18% O, and the highest one's 56% O and 44% S. With the field that a long polar wave brings, the highest frequency in any direction is 1228 cm⁻¹."], "on_the_method": {"caveats": ["The static permittivity is too unsure to count as a result. It rests on a polar vibration so soft, at 31 cm⁻¹, that a small error in the forces would change it by more than a fifth."]}}, "run_times": {"this_calculation": ["Our DFT code, r²SCAN+D4 finite-difference Γ-point phonons with their ground state (24 atoms, 36 k-points): 88 s on 16 vCPUs (AMD EPYC).", "Our DFT code, r²SCAN DFPT permittivity and Born charges with their ground state (24 atoms, 36 k-points, 144-point k-mesh for the field's response in a reduced basis): 99 s on 16 vCPUs (AMD EPYC).", "Together these used 50 vCPU-minutes."]}}